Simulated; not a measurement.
{"formula": "Sr2NiRuO6", "space_group": "P4/mnc", "property": "Bader charges", "method": {"name": "r²SCAN+U (U = 2.4 eV on Ni), with Bader's analysis of the density", "program": "our DFT code", "known_error": "In our tests on over 100 crystals, our DFT code's and VASP's mean charges of an element differed by 0.01 e in the median, and by about 0.3 e at most, in perchlorates, where our DFT code's match a calculation with all the electrons."}, "notes": ["A Bader charge is not an oxidation state: in a salt it's usually smaller, and in an alloy it also counts how the atoms share the space.", "Our own script averages the atoms' charges, and gives any maximum of the density on a bond between two like atoms of a non-metal or metalloid to those atoms.", "Electrons between the atoms, as in an electride, count as an atom's unless the density has a maximum there.", "The remaining notes are on the crystal's structure and ground state.", "r²SCAN+U can choose the wrong magnetic order, or give one to a crystal that really has none."], "caution": "The crystal's structure or ground state is in some doubt; see the notes after the results.", "structure": {"cell": {"a": 5.512, "c": 7.915}, "sites": [["Sr", "4d", 0, 0.5, 0.25], ["Ni", "2a", 0, 0, 0], ["Ru", "2b", 0, 0, 0.5], ["O", "4e", 0, 0, 0.2573], ["O", "8h", 0.2284, 0.286, 0]], "relaxed_in": "r²SCAN+U (U = 2.4 eV on Ni)", "starting_structure": "a calculated one from the Alexandria database"}, "values": {"mean_charges_e": {"Sr": 1.64, "Ni": 1.41, "Ru": 2.22, "O": -1.15}, "mean_basin_volumes_Å3": {"Sr": 15.6, "Ni": 8.1, "Ru": 9.0, "O": 12.0}}, "ground_state": {"method": "r²SCAN+U", "program": "our DFT code", "energy_above_hull_meV_per_atom": 10, "magnetic_order": "ferromagnetic"}, "notes_on_the_results": {"notes": ["The remaining notes are on the crystal's structure and ground state.", "The Ru ions lie on a symmetry axis and, by a rough count from the net moment, may have their d level partly filled. Uniform strains that split it led to no clearly lower state, but no run started from a Jahn–Teller distortion that alternates from ion to ion. So r²SCAN+U could have missed a gap that needs such a distortion, or an order of the orbitals or charges.", "The crystal comes out as a metal with its U, which suits insulators: a U favours moments, and an order of charges or orbitals that would open a gap can be missed.", "The ground state leaves out spin–orbit coupling, which is strong on Ru, and can change or remove the moments, and with them the order and any gap."]}, "run_times": {"this_property": ["Our DFT code, r²SCAN+U single point with Bader charges (20 atoms, 512 k-points, spin-polarised): 62 s on 16 vCPUs (Intel Xeon)."]}}